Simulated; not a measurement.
{"series": "On the fivefold site of the (01-12) face of a trifluoride of corner-sharing octahedra, BBr₃ hands one Br to a metal atom, and leaves with one of the surface's halogen atoms", "what_changes": "the compound", "about": "These values are gathered from the members' own records, and the series may have further members that aren't given here. A pair of members is compared in the methods that have both. The methods disagree on it if two put it in opposite orders, each by more than any stated margin, and it's otherwise too close to tell if one is within that margin. Signs are counted likewise. A percentage is null where the mean size is within the margin. Agreement between methods doesn't show that they're right.", "quantities": [{"quantity": "the barrier from the lowest earlier minimum on the surface to the saddle, in eV", "methods_and_checks": ["A model of a step in thermal atomic layer etching. Materials and reagents are varied systematically, so this pair needn't be a known or workable etch. A star marks what is bound to the surface. Each gas is the one written molecule, though some would condense or form dimers, as those of Al and Ga do strongly. Plane-wave PAW DFT on slabs in the DFT code, with no zero-point terms. A learned potential proposed the structures, r²SCAN+rVV10 converged them, and any other method is a single point on those. This sort missed our check against the temperatures at which chlorosilanes begin to exchange Cl for F on fluoride powders, which tests only an order. Over 14 cases, the path's highest point over the free reagent in r²SCAN+rVV10 put 16 of 22 like pairs (73%) in the measured order, where the mark was 75% and chance gives 50%. No other reagent or sort of surface was tested. Si(CH₃)₄, which doesn't react, lay above SiCl₄ on 5 of the 5 fluorides that have both values, where the mark was 5 of 6. No single step's measured barrier was found. RPBE has no dispersion term, so can put a state that dispersion binds, as it does a large adsorbed molecule, far too high. The methods' agreement is therefore also counted without it. A search with twice the effort and another seed led DFT to a highest saddle or a product over 0.1 eV lower in 8 of 28 repeated cases (by up to 1.19 eV), and to another sort of outcome in 3. On bare oxides alone, it found a lower one in 4 of 7. "], "members": [{"member": "AlF₃", "note": "F* + BBr₃ → Br* + BFBr₂. B goes to a terminal F that isn't bonded to that Al atom. The B–F bond forms before the path's start. A rough scan in DFT found no higher saddle on the way into that adduct. In r²SCAN+rVV10 this path's own products lie 0.3 eV above the saddle. Once the gas had left, the ligand moved to another atom.", "r²SCAN+rVV10": 0.58, "HSE06-D3(BJ)": 0.59, "rev-vdW-DF2": 0.53, "RPBE": 0.37, "ωB97M-V": 0.53}, {"member": "GaF₃", "note": "F* + BBr₃ → Br* + BFBr₂. B goes to a terminal F that isn't bonded to that Ga atom. The B–F bond forms before the path's start. Any barrier on the way into that adduct is unknown. In r²SCAN+rVV10 this path's own products lie 0.3 eV above the saddle. Its own record lists a doubt. Its saddle is very loose, or another motion's.", "r²SCAN+rVV10": 0.14, "HSE06-D3(BJ)": 0.17, "rev-vdW-DF2": 0.11, "RPBE": 0.04, "ωB97M-V": 0.1}], "agreement": {"margin": 0.03, "all methods but RPBE": {"on_each_member's_sign": {"agree": 2, "disagree": 0}, "on_each_pair's_order": {"agree": 1, "disagree": 0}}, "all methods": {"on_each_member's_sign": {"agree": 2, "disagree": 0}, "on_each_pair's_order": {"agree": 1, "disagree": 0}}, "HSE06-D3(BJ) against r²SCAN+rVV10": {"on_each_member's_sign": {"agree": 2, "disagree": 0}, "on_each_pair's_order": {"agree": 1, "disagree": 0}, "mean_difference": 0.02, "mean_absolute_difference_as_percent_of_the_mean_size": 5.6, "mean_absolute_difference_in_changes_between_members_as_percent_of_their_mean_size": 4.5}, "rev-vdW-DF2 against r²SCAN+rVV10": {"on_each_member's_sign": {"agree": 2, "disagree": 0}, "on_each_pair's_order": {"agree": 1, "disagree": 0}, "mean_difference": -0.04, "mean_absolute_difference_as_percent_of_the_mean_size": 11.1, "mean_absolute_difference_in_changes_between_members_as_percent_of_their_mean_size": 4.5}, "ωB97M-V against r²SCAN+rVV10": {"on_each_member's_sign": {"agree": 2, "disagree": 0}, "on_each_pair's_order": {"agree": 1, "disagree": 0}, "mean_difference": -0.045, "mean_absolute_difference_as_percent_of_the_mean_size": 12.5, "mean_absolute_difference_in_changes_between_members_as_percent_of_their_mean_size": 2.3}, "RPBE against r²SCAN+rVV10": {"on_each_member's_sign": {"agree": 2, "disagree": 0}, "on_each_pair's_order": {"agree": 1, "disagree": 0}, "mean_difference": -0.155, "mean_absolute_difference_as_percent_of_the_mean_size": 43.1, "mean_absolute_difference_in_changes_between_members_as_percent_of_their_mean_size": 25.0}}}, {"quantity": "the largest rise on the whole way from the reactants to the products, any desorption included, in eV", "methods_and_checks": ["A model of a step in thermal atomic layer etching. Materials and reagents are varied systematically, so this pair needn't be a known or workable etch. A star marks what is bound to the surface. Each gas is the one written molecule, though some would condense or form dimers, as those of Al and Ga do strongly. Plane-wave PAW DFT on slabs in the DFT code, with no zero-point terms. A learned potential proposed the structures, r²SCAN+rVV10 converged them, and any other method is a single point on those. This sort missed our check against the temperatures at which chlorosilanes begin to exchange Cl for F on fluoride powders, which tests only an order. Over 14 cases, the path's highest point over the free reagent in r²SCAN+rVV10 put 16 of 22 like pairs (73%) in the measured order, where the mark was 75% and chance gives 50%. No other reagent or sort of surface was tested. Si(CH₃)₄, which doesn't react, lay above SiCl₄ on 5 of the 5 fluorides that have both values, where the mark was 5 of 6. No single step's measured barrier was found. RPBE has no dispersion term, so can put a state that dispersion binds, as it does a large adsorbed molecule, far too high. The methods' agreement is therefore also counted without it. A search with twice the effort and another seed led DFT to a highest saddle or a product over 0.1 eV lower in 8 of 28 repeated cases (by up to 1.19 eV), and to another sort of outcome in 3. On bare oxides alone, it found a lower one in 4 of 7. "], "members": [{"member": "AlF₃", "note": "F* + BBr₃ → Br* + BFBr₂. B goes to a terminal F that isn't bonded to that Al atom. The B–F bond forms before the path's start. A rough scan in DFT found no higher saddle on the way into that adduct. In r²SCAN+rVV10 this path's own products lie 0.3 eV above the saddle. Once the gas had left, the ligand moved to another atom. In r²SCAN+rVV10 it is the leaving molecule's desorption (with any later settling of the surface), after the exchange, from the most strongly bound state that a separate search found, into which no path was calculated. Along the path alone it's 1.04 eV.", "r²SCAN+rVV10": 1.3, "HSE06-D3(BJ)": 1.2, "rev-vdW-DF2": 0.97, "RPBE": 0.64, "ωB97M-V": 1.23}, {"member": "GaF₃", "note": "F* + BBr₃ → Br* + BFBr₂. B goes to a terminal F that isn't bonded to that Ga atom. The B–F bond forms before the path's start. Any barrier on the way into that adduct is unknown. In r²SCAN+rVV10 this path's own products lie 0.3 eV above the saddle. In r²SCAN+rVV10 it is the leaving molecule's desorption (with any later settling of the surface), after the exchange, from the most strongly bound state that a separate search found, into which no path was calculated. Along the path alone it's 0.41 eV. Its own record lists a doubt.", "r²SCAN+rVV10": 1.41, "HSE06-D3(BJ)": 1.27, "rev-vdW-DF2": 1.08, "RPBE": 0.14, "ωB97M-V": 1.34}], "agreement": {"margin": 0.03, "all methods but RPBE": {"on_each_member's_sign": {"agree": 2, "disagree": 0}, "on_each_pair's_order": {"agree": 1, "disagree": 0}}, "all methods": {"on_each_member's_sign": {"agree": 2, "disagree": 0}, "on_each_pair's_order": {"agree": 0, "disagree": 1}}, "HSE06-D3(BJ) against r²SCAN+rVV10": {"on_each_member's_sign": {"agree": 2, "disagree": 0}, "on_each_pair's_order": {"agree": 1, "disagree": 0}, "mean_difference": -0.12, "mean_absolute_difference_as_percent_of_the_mean_size": 8.9, "mean_absolute_difference_in_changes_between_members_as_percent_of_their_mean_size": 36.4}, "rev-vdW-DF2 against r²SCAN+rVV10": {"on_each_member's_sign": {"agree": 2, "disagree": 0}, "on_each_pair's_order": {"agree": 1, "disagree": 0}, "mean_difference": -0.33, "mean_absolute_difference_as_percent_of_the_mean_size": 24.4, "mean_absolute_difference_in_changes_between_members_as_percent_of_their_mean_size": 0.0}, "ωB97M-V against r²SCAN+rVV10": {"on_each_member's_sign": {"agree": 2, "disagree": 0}, "on_each_pair's_order": {"agree": 1, "disagree": 0}, "mean_difference": -0.07, "mean_absolute_difference_as_percent_of_the_mean_size": 5.2, "mean_absolute_difference_in_changes_between_members_as_percent_of_their_mean_size": 0.0}, "RPBE against r²SCAN+rVV10": {"on_each_member's_sign": {"agree": 2, "disagree": 0}, "on_each_pair's_order": {"agree": 0, "disagree": 1}, "mean_difference": -0.965, "mean_absolute_difference_as_percent_of_the_mean_size": 71.2, "mean_absolute_difference_in_changes_between_members_as_percent_of_their_mean_size": 554.5}}}, {"quantity": "the saddle's energy from the gas, in eV", "methods_and_checks": ["A model of a step in thermal atomic layer etching. Materials and reagents are varied systematically, so this pair needn't be a known or workable etch. A star marks what is bound to the surface. Each gas is the one written molecule, though some would condense or form dimers, as those of Al and Ga do strongly. Plane-wave PAW DFT on slabs in the DFT code, with no zero-point terms. A learned potential proposed the structures, r²SCAN+rVV10 converged them, and any other method is a single point on those. This sort missed our check against the temperatures at which chlorosilanes begin to exchange Cl for F on fluoride powders, which tests only an order. Over 14 cases, the path's highest point over the free reagent in r²SCAN+rVV10 put 16 of 22 like pairs (73%) in the measured order, where the mark was 75% and chance gives 50%. No other reagent or sort of surface was tested. Si(CH₃)₄, which doesn't react, lay above SiCl₄ on 5 of the 5 fluorides that have both values, where the mark was 5 of 6. No single step's measured barrier was found. RPBE has no dispersion term, so can put a state that dispersion binds, as it does a large adsorbed molecule, far too high. The methods' agreement is therefore also counted without it. A search with twice the effort and another seed led DFT to a highest saddle or a product over 0.1 eV lower in 8 of 28 repeated cases (by up to 1.19 eV), and to another sort of outcome in 3. On bare oxides alone, it found a lower one in 4 of 7. "], "members": [{"member": "AlF₃", "note": "F* + BBr₃ → Br* + BFBr₂. B goes to a terminal F that isn't bonded to that Al atom. The B–F bond forms before the path's start. A rough scan in DFT found no higher saddle on the way into that adduct. In r²SCAN+rVV10 this path's own products lie 0.3 eV above the saddle. Once the gas had left, the ligand moved to another atom.", "r²SCAN+rVV10": -0.56, "HSE06-D3(BJ)": -0.51, "rev-vdW-DF2": -0.32, "RPBE": 0.64, "ωB97M-V": -0.61}, {"member": "GaF₃", "note": "F* + BBr₃ → Br* + BFBr₂. B goes to a terminal F that isn't bonded to that Ga atom. The B–F bond forms before the path's start. Any barrier on the way into that adduct is unknown. In r²SCAN+rVV10 this path's own products lie 0.3 eV above the saddle. Its own record lists a doubt. Its saddle is very loose, or another motion's.", "r²SCAN+rVV10": -1.16, "HSE06-D3(BJ)": -1.05, "rev-vdW-DF2": -0.89, "RPBE": 0.11, "ωB97M-V": -1.18}], "agreement": {"margin": 0.03, "all methods but RPBE": {"on_each_member's_sign": {"agree": 2, "disagree": 0}, "on_each_pair's_order": {"agree": 1, "disagree": 0}}, "all methods": {"on_each_member's_sign": {"agree": 0, "disagree": 2}, "on_each_pair's_order": {"agree": 1, "disagree": 0}}, "HSE06-D3(BJ) against r²SCAN+rVV10": {"on_each_member's_sign": {"agree": 2, "disagree": 0}, "on_each_pair's_order": {"agree": 1, "disagree": 0}, "mean_difference": 0.08, "mean_absolute_difference_as_percent_of_the_mean_size": 9.3, "mean_absolute_difference_in_changes_between_members_as_percent_of_their_mean_size": 10.0}, "rev-vdW-DF2 against r²SCAN+rVV10": {"on_each_member's_sign": {"agree": 2, "disagree": 0}, "on_each_pair's_order": {"agree": 1, "disagree": 0}, "mean_difference": 0.255, "mean_absolute_difference_as_percent_of_the_mean_size": 29.7, "mean_absolute_difference_in_changes_between_members_as_percent_of_their_mean_size": 5.0}, "ωB97M-V against r²SCAN+rVV10": {"on_each_member's_sign": {"agree": 2, "disagree": 0}, "on_each_pair's_order": {"agree": 1, "disagree": 0}, "mean_difference": -0.035, "mean_absolute_difference_as_percent_of_the_mean_size": 4.1, "mean_absolute_difference_in_changes_between_members_as_percent_of_their_mean_size": 5.0}, "RPBE against r²SCAN+rVV10": {"on_each_member's_sign": {"agree": 0, "disagree": 2}, "on_each_pair's_order": {"agree": 1, "disagree": 0}, "mean_difference": 1.24, "mean_absolute_difference_as_percent_of_the_mean_size": 143.6, "mean_absolute_difference_in_changes_between_members_as_percent_of_their_mean_size": 11.7}}}, {"quantity": "the adsorption energy, in eV", "methods_and_checks": ["A model of a step in thermal atomic layer etching. Materials and reagents are varied systematically, so this pair needn't be a known or workable etch. A star marks what is bound to the surface. Each gas is the one written molecule, though some would condense or form dimers, as those of Al and Ga do strongly. Plane-wave PAW DFT on slabs in the DFT code, with no zero-point terms. A learned potential proposed the structures, r²SCAN+rVV10 converged them, and any other method is a single point on those. This sort missed our check against the temperatures at which chlorosilanes begin to exchange Cl for F on fluoride powders, which tests only an order. Over 14 cases, the path's highest point over the free reagent in r²SCAN+rVV10 put 16 of 22 like pairs (73%) in the measured order, where the mark was 75% and chance gives 50%. No other reagent or sort of surface was tested. Si(CH₃)₄, which doesn't react, lay above SiCl₄ on 5 of the 5 fluorides that have both values, where the mark was 5 of 6. No single step's measured barrier was found. RPBE has no dispersion term, so can put a state that dispersion binds, as it does a large adsorbed molecule, far too high. The methods' agreement is therefore also counted without it. A search with twice the effort and another seed led DFT to a highest saddle or a product over 0.1 eV lower in 8 of 28 repeated cases (by up to 1.19 eV), and to another sort of outcome in 3. On bare oxides alone, it found a lower one in 4 of 7. "], "members": [{"member": "AlF₃", "note": "F* + BBr₃ → Br* + BFBr₂. The gas is bound as an adduct, by its B to the surface's F. Once the gas had left, the ligand moved to another atom.", "r²SCAN+rVV10": -1.15, "HSE06-D3(BJ)": -1.1, "rev-vdW-DF2": -0.84, "RPBE": 0.27, "ωB97M-V": -1.13}, {"member": "GaF₃", "note": "F* + BBr₃ → Br* + BFBr₂. The gas is bound as an adduct, by its B to the surface's F. Its own record lists a doubt.", "r²SCAN+rVV10": -1.3, "HSE06-D3(BJ)": -1.22, "rev-vdW-DF2": -1.0, "RPBE": 0.08, "ωB97M-V": -1.28}], "agreement": {"margin": 0.03, "all methods but RPBE": {"on_each_member's_sign": {"agree": 2, "disagree": 0}, "on_each_pair's_order": {"agree": 1, "disagree": 0}}, "all methods": {"on_each_member's_sign": {"agree": 0, "disagree": 2}, "on_each_pair's_order": {"agree": 1, "disagree": 0}}, "HSE06-D3(BJ) against r²SCAN+rVV10": {"on_each_member's_sign": {"agree": 2, "disagree": 0}, "on_each_pair's_order": {"agree": 1, "disagree": 0}, "mean_difference": 0.065, "mean_absolute_difference_as_percent_of_the_mean_size": 5.3, "mean_absolute_difference_in_changes_between_members_as_percent_of_their_mean_size": 20.0}, "rev-vdW-DF2 against r²SCAN+rVV10": {"on_each_member's_sign": {"agree": 2, "disagree": 0}, "on_each_pair's_order": {"agree": 1, "disagree": 0}, "mean_difference": 0.305, "mean_absolute_difference_as_percent_of_the_mean_size": 24.9, "mean_absolute_difference_in_changes_between_members_as_percent_of_their_mean_size": 6.7}, "ωB97M-V against r²SCAN+rVV10": {"on_each_member's_sign": {"agree": 2, "disagree": 0}, "on_each_pair's_order": {"agree": 1, "disagree": 0}, "mean_difference": 0.02, "mean_absolute_difference_as_percent_of_the_mean_size": 1.6, "mean_absolute_difference_in_changes_between_members_as_percent_of_their_mean_size": 0.0}, "RPBE against r²SCAN+rVV10": {"on_each_member's_sign": {"agree": 0, "disagree": 2}, "on_each_pair's_order": {"agree": 1, "disagree": 0}, "mean_difference": 1.4, "mean_absolute_difference_as_percent_of_the_mean_size": 114.3, "mean_absolute_difference_in_changes_between_members_as_percent_of_their_mean_size": 26.7}}}, {"quantity": "the reaction energy, in eV", "methods_and_checks": ["A model of a step in thermal atomic layer etching. Materials and reagents are varied systematically, so this pair needn't be a known or workable etch. A star marks what is bound to the surface. Each gas is the one written molecule, though some would condense or form dimers, as those of Al and Ga do strongly. Plane-wave PAW DFT on slabs in the DFT code, with no zero-point terms. A learned potential proposed the structures, r²SCAN+rVV10 converged them, and any other method is a single point on those. This sort missed our check against the temperatures at which chlorosilanes begin to exchange Cl for F on fluoride powders, which tests only an order. Over 14 cases, the path's highest point over the free reagent in r²SCAN+rVV10 put 16 of 22 like pairs (73%) in the measured order, where the mark was 75% and chance gives 50%. No other reagent or sort of surface was tested. Si(CH₃)₄, which doesn't react, lay above SiCl₄ on 5 of the 5 fluorides that have both values, where the mark was 5 of 6. No single step's measured barrier was found. RPBE has no dispersion term, so can put a state that dispersion binds, as it does a large adsorbed molecule, far too high. The methods' agreement is therefore also counted without it. A search with twice the effort and another seed led DFT to a highest saddle or a product over 0.1 eV lower in 8 of 28 repeated cases (by up to 1.19 eV), and to another sort of outcome in 3. On bare oxides alone, it found a lower one in 4 of 7. "], "members": [{"member": "AlF₃", "note": "F* + BBr₃ → Br* + BFBr₂. Once the gas had left, the ligand moved to another atom. A first search with the ligand held on the reacting atom put it 0.7 eV higher in r²SCAN+rVV10.", "r²SCAN+rVV10": -0.31, "HSE06-D3(BJ)": -0.36, "rev-vdW-DF2": -0.26, "RPBE": -0.14, "ωB97M-V": -0.38}, {"member": "GaF₃", "note": "F* + BBr₃ → Br* + BFBr₂. Its own record lists a doubt. ", "r²SCAN+rVV10": -0.89, "HSE06-D3(BJ)": -0.89, "rev-vdW-DF2": -0.86, "RPBE": -0.56, "ωB97M-V": -0.93}], "agreement": {"margin": 0.03, "all methods but RPBE": {"on_each_member's_sign": {"agree": 2, "disagree": 0}, "on_each_pair's_order": {"agree": 1, "disagree": 0}}, "all methods": {"on_each_member's_sign": {"agree": 2, "disagree": 0}, "on_each_pair's_order": {"agree": 1, "disagree": 0}}, "HSE06-D3(BJ) against r²SCAN+rVV10": {"on_each_member's_sign": {"agree": 2, "disagree": 0}, "on_each_pair's_order": {"agree": 1, "disagree": 0}, "mean_difference": -0.025, "mean_absolute_difference_as_percent_of_the_mean_size": 4.2, "mean_absolute_difference_in_changes_between_members_as_percent_of_their_mean_size": 8.6}, "rev-vdW-DF2 against r²SCAN+rVV10": {"on_each_member's_sign": {"agree": 2, "disagree": 0}, "on_each_pair's_order": {"agree": 1, "disagree": 0}, "mean_difference": 0.04, "mean_absolute_difference_as_percent_of_the_mean_size": 6.7, "mean_absolute_difference_in_changes_between_members_as_percent_of_their_mean_size": 3.4}, "ωB97M-V against r²SCAN+rVV10": {"on_each_member's_sign": {"agree": 2, "disagree": 0}, "on_each_pair's_order": {"agree": 1, "disagree": 0}, "mean_difference": -0.055, "mean_absolute_difference_as_percent_of_the_mean_size": 9.2, "mean_absolute_difference_in_changes_between_members_as_percent_of_their_mean_size": 5.2}, "RPBE against r²SCAN+rVV10": {"on_each_member's_sign": {"agree": 2, "disagree": 0}, "on_each_pair's_order": {"agree": 1, "disagree": 0}, "mean_difference": 0.25, "mean_absolute_difference_as_percent_of_the_mean_size": 41.7, "mean_absolute_difference_in_changes_between_members_as_percent_of_their_mean_size": 27.6}}}]}